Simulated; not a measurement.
{"property": "core-level binding energies and their shifts (XPS)", "surface": "bare NiSi(010), in the setting Pnma, whose b is the shortest axis", "species": "SiH2(NMe2)2 (bis(dimethylamino)silane), adsorbed whole. Its Si is bonded to 2 Ni of the surface; 2 of its H are each bonded to 1 Ni of the surface; 1 of its N is bonded to 1 Si of the surface.", "structure_from": "r²SCAN+rVV10 in our DFT code relaxed it, after a search with a learned potential. It's the lowest structure found in which the adsorbate stays whole, and its reactions, which may lead lower, weren't searched for. In that functional it lies at -2.47 eV from the clean slab and the free adsorbate.", "series": ["Core levels after adsorption of the dimethylaminosilanes on bare NiSi(010), in the setting Pnma, whose b is the shortest axis, changing the number of amino groups", "Core levels after adsorption of the disubstituted silanes, SiH2X2, on bare NiSi(010), in the setting Pnma, whose b is the shortest axis, changing the group X", "Core levels after adsorption of SiH2(NMe2)2 on bare silicides and aluminides, changing the compound"], "slab": "The slab was cut from the bulk crystal, with 5 atomic layers. The lowest 2 are held at the bulk's places. Here its cell has 40 Ni, 41 Si, 14 H, 4 C and 2 N in all, on 1.13 nm², which makes 0.89 of the added species per nm². This five-layer slab takes a (1×2) distortion of up to 0.5 Å, which is calculated and not a measured one, and an adsorbate can change it. The clean face is metastable, as a rearranged form of a slab of 80 atoms lies about 0.1 eV lower in r²SCAN+rVV10.", "definition": "A binding energy is the energy that takes one electron out of that atom's core shell, with the other electrons relaxed and the nuclei held, as in the main line of an X-ray photoelectron spectrum (XPS). It counts from the Fermi level. For a shift from a gas, the clean face's work function is added. A shift is this line less the other, so that a positive one is a higher binding energy. Its initial-state part is the change in the depth of the shell's Kohn–Sham level without a hole, and its final-state part is the rest, which is negative where the hole is better screened. Satellites, multiplets and vibrations are left out.", "method": "Plane-wave PAW DFT in VASP 6.6.1, in r²SCAN, RPBE and PBEsol, all on that one structure, with a cutoff of 450 eV, real-space projectors, Gaussian smearing of 0.15 eV, a shifted 3×3 mesh, and the Coulomb kernel cut off across the vacuum. The PAW files are Ni, Si_GW, H, C and N_GW. Each energy is the difference of two self-consistent total energies, with and without the hole (ΔSCF). The hole is spherical and has no spin, and the rest of the core is frozen. The runs have no spin. The electron goes to the Fermi level. Our own classical correction, for a charge and its mirror image with the calculated dipole, takes out the repulsion of the hole's periodic images. Charges are Bader's, from critic2, and count the hole's own. They're only a rough guide to a shift, since a hole makes its atom's basin swell, and the border between two atoms of one element moves easily. So a species' gain of Bader electrons overstates what the hole draws from the slab, most of all where its atom is bonded to the surface. A bond here is a distance within about 0.4 Å of the sum of two covalent radii.", "scale": "The calculation gives only differences, so each functional is made to match one measured line of each element, which no shift depends on: Si 2p3/2 at 107.1 eV in SiH4 gas (our estimate from the 107.3 eV that Ozaki et al., 2016 give for Si 2p, which we take for the doublet's centre); N 1s at 405.52 eV in NH3 gas (as given by Jana and Herbert, 2023); C 1s at 290.84 eV in CH4 gas (as given by Wang and Chong, 2025); Ni 2p3/2 at 852.8 eV from the Fermi level in NiAl (as given by Hsu et al., 1988).", "known_errors": "Our lab check was on faces of metals, clean and with atoms or small molecules. r²SCAN missed 19 measured shifts of the substrate's own top atoms by 0.07 eV on average, or 20% of their mean size (RPBE by 0.06 eV and PBEsol by 0.06 eV), and by 0.1 at most, and had the right sign in 15 of the 15 of 0.2 eV or more. It missed 34 binding energies by 0.20 eV on average, or 0.05% (RPBE by 0.26 eV and PBEsol by 0.27 eV), and by 0.7 at most. In a change of those from one species or surface to another it missed by 0.29 eV, or 23% of the changes' mean size. That met our own marks. It had no case like this one, with such a species on this sort of substrate, so these values' errors may be larger. The scale of Ni is set in a metallic crystal, and carries over to other materials less well. On such scales r²SCAN's binding energies of gases were off from measurements by -0.1 to +0.1 eV for Sn, -1.2 to -0.3 eV for Ti, -1.1 to -0.3 eV for Cr, +0.3 to +0.4 eV for Fe and +0.2 to +0.9 eV for Co (at most 0.3%), and no other element was tested. A distance between such a line and another element's has that error too, and shifts between like compounds should be surer. On the molecules by which we chose the PAW files, r²SCAN's shifts differed on average from those of all-electron PySCF, whose whole core relaxes, by 0.18 eV for Si (7%; 6 molecules; 0.11 eV in the final-state part alone), 0.04 eV for N (1%; 8 molecules; 0.02 eV in the final-state part alone), 0.05 eV for C (1%; 10 molecules; 0.03 eV in the final-state part alone) and 0.08 eV for Ni (8%; 3 molecules; 0.23 eV in the final-state part alone). In tests on Al, Cu or Ru, a line moved by 0.02 eV on average and 0.07 at most with the holes twice as far apart, at the same coverage (6 holes, in PBEsol); by 0.01 eV on average and 0.02 at most with a finer k-mesh (6 holes, in PBEsol); by 0.04 eV on average and 0.14 at most with a cutoff of 600 eV and exact projectors (6 holes, in r²SCAN). At the top of a tall species the holes' distance moved one by 0.11 eV. No thicker slab of a metal was tested. No shift of a surface species from a free molecule was checked against measurements, and such a one also has the error of the face's vacuum level. The lines are for this coverage, and include the field of the species in the other cells. In three PBEsol tests outside metals, a quarter of the coverage moved a line by 0.14 to 0.37 eV, or 14 to 27% of the species' change to the vacuum level. A line also depends on its structure: bonds 0.02 Å shorter moved one molecule's Hf 4f by 0.22 eV.", "substrate": {"about": "Its own lines are of a hole in a supercell of 96 atoms of the bulk crystal, at the slab's calculated lattice. The scales' crystals have lattices of their own, so even a pure metal's line can differ a little from the one that sets its scale.", "binding_energy_eV": {"Ni 2p3/2": {"r²SCAN": 853.74, "RPBE": 853.68, "PBEsol": 853.66}, "Si 2p3/2": {"r²SCAN": 99.57, "RPBE": 99.68, "PBEsol": 99.77}}, "clean_face's_work_function_eV": {"r²SCAN": 4.72, "RPBE": 4.54, "PBEsol": 4.73}, "work_function_with_the_species_in_r²SCAN_eV": 3.4}, "lines": [{"line": "Si 2p3/2", "atom": "Si1", "which_is": "Si in SiH2(NMe2)2, bonded to 2 H and 2 N, and to 2 Ni of the surface", "atoms_like_it_with_itself": 1, "bond_lengths_ang": {"H": [1.65, 1.68], "N": [1.7, 1.9], "surface Ni": [2.22, 2.28]}, "height_over_the_clean_face's_outermost_heavy_atom_ang": 2.0, "binding_energy_eV": {"r²SCAN": 101.13, "RPBE": 101.11, "PBEsol": 101.09}, "shifts": [{"from": "the substrate's own line", "eV": {"r²SCAN": 1.57, "RPBE": 1.43, "PBEsol": 1.32}, "initial-state_part_in_r²SCAN_eV": 0.81, "final-state_part_in_r²SCAN_eV": 0.76}, {"from": "free SiH2(NMe2)2's Si bonded to 2 H and 2 N", "eV": {"r²SCAN": -0.48, "RPBE": -0.61, "PBEsol": -0.46}, "initial-state_part_in_r²SCAN_eV": 2.33, "final-state_part_in_r²SCAN_eV": -2.81}], "in_r²SCAN": {"bader_charge_without_and_with_the_hole_e": [2.41, 1.51], "species'_gain_of_bader_electrons_with_the_hole": 0.98, "correction_for_the_hole's_images_already_included_eV": -0.02}}, {"line": "N 1s", "atom": "N2", "which_is": "N in SiH2(NMe2)2, bonded to 2 C and Si, and to Si of the surface", "atoms_like_it_with_itself": 1, "bond_lengths_ang": {"C": [1.48, 1.48], "Si": [1.9], "surface Si": [1.94]}, "height_over_the_clean_face's_outermost_heavy_atom_ang": 2.0, "binding_energy_eV": {"r²SCAN": 399.96, "RPBE": 399.94, "PBEsol": 400.06}, "shifts": [{"from": "free SiH2(NMe2)2's N bonded to 2 C and Si", "eV": {"r²SCAN": 0.69, "RPBE": 0.54, "PBEsol": 0.64}, "initial-state_part_in_r²SCAN_eV": 3.25, "final-state_part_in_r²SCAN_eV": -2.56}], "in_r²SCAN": {"bader_charge_without_and_with_the_hole_e": [-1.61, -1.4], "species'_gain_of_bader_electrons_with_the_hole": 0.51, "correction_for_the_hole's_images_already_included_eV": -0.03}}, {"line": "C 1s", "atom": "C3", "which_is": "C in SiH2(NMe2)2, bonded to 3 H and N", "atoms_like_it_with_itself": 4, "bond_lengths_ang": {"H": [1.09, 1.1, 1.1], "N": [1.45]}, "height_over_the_clean_face's_outermost_heavy_atom_ang": 4.2, "doubt": "With a hole in every cell the work function is under 2 eV, so the species probably draws too many electrons. In one such test, putting the holes twice as far apart cut those by 30%, and the line by 0.11 eV. The hole draws much of an electron from the slab, although it lies over 4 Å above the surface. That state may be weak in a spectrum, whose main line would then lie higher.", "binding_energy_eV": {"r²SCAN": 286.54, "RPBE": 286.52, "PBEsol": 286.47}, "shifts": [{"from": "free SiH2(NMe2)2's C bonded to 3 H and N", "eV": {"r²SCAN": 0.0, "RPBE": -0.12, "PBEsol": -0.03}, "initial-state_part_in_r²SCAN_eV": 1.41, "final-state_part_in_r²SCAN_eV": -1.41}], "in_r²SCAN": {"bader_charge_without_and_with_the_hole_e": [0.39, -0.79], "species'_gain_of_bader_electrons_with_the_hole": 0.55, "range_of_the_like_atoms'_initial-state_shifts_from_this_one_eV": [-0.01, 0.38], "correction_for_the_hole's_images_already_included_eV": -0.17}}, {"line": "N 1s", "atom": "N4", "which_is": "N in SiH2(NMe2)2, bonded to 2 C and Si", "atoms_like_it_with_itself": 1, "bond_lengths_ang": {"C": [1.45, 1.45], "Si": [1.7]}, "height_over_the_clean_face's_outermost_heavy_atom_ang": 3.5, "doubt": "With a hole in every cell the work function is under 2 eV, so the species probably draws too many electrons. In one such test, putting the holes twice as far apart cut those by 30%, and the line by 0.11 eV.", "binding_energy_eV": {"r²SCAN": 399.16, "RPBE": 399.17, "PBEsol": 399.27}, "shifts": [{"from": "free SiH2(NMe2)2's N bonded to 2 C and Si", "eV": {"r²SCAN": -0.11, "RPBE": -0.24, "PBEsol": -0.15}, "initial-state_part_in_r²SCAN_eV": 1.78, "final-state_part_in_r²SCAN_eV": -1.89}], "in_r²SCAN": {"bader_charge_without_and_with_the_hole_e": [-1.58, -1.34], "species'_gain_of_bader_electrons_with_the_hole": 0.58, "correction_for_the_hole's_images_already_included_eV": -0.14}}, {"line": "Ni 2p3/2", "atom": "Ni5", "which_is": "surface Ni bonded to H and 5 Si, and to Si of the species", "atoms_like_it_with_itself": 1, "bond_lengths_ang": {"H": [1.6], "Si": [2.37, 2.4, 2.53, 2.6, 2.61], "species Si": [2.28]}, "height_over_the_clean_face's_outermost_heavy_atom_ang": 0.2, "binding_energy_eV": {"r²SCAN": 853.22, "RPBE": 853.19, "PBEsol": 853.21}, "shifts": [{"from": "the substrate's own line", "eV": {"r²SCAN": -0.52, "RPBE": -0.48, "PBEsol": -0.46}, "initial-state_part_in_r²SCAN_eV": -0.31, "final-state_part_in_r²SCAN_eV": -0.21}], "in_r²SCAN": {"bader_charge_without_and_with_the_hole_e": [-0.17, 0.14], "correction_for_the_hole's_images_already_included_eV": 0.0}}, {"line": "Si 2p3/2", "atom": "Si6", "which_is": "surface Si bonded to 4 Ni and Si, and to N of the species", "atoms_like_it_with_itself": 1, "bond_lengths_ang": {"Ni": [2.3, 2.32, 2.32, 2.6], "Si": [2.45], "species N": [1.94]}, "height_over_the_clean_face's_outermost_heavy_atom_ang": 0.0, "binding_energy_eV": {"r²SCAN": 100.15, "RPBE": 100.2, "PBEsol": 100.29}, "shifts": [{"from": "the substrate's own line", "eV": {"r²SCAN": 0.59, "RPBE": 0.52, "PBEsol": 0.53}, "initial-state_part_in_r²SCAN_eV": 0.54, "final-state_part_in_r²SCAN_eV": 0.05}], "in_r²SCAN": {"bader_charge_without_and_with_the_hole_e": [0.8, 0.04], "correction_for_the_hole's_images_already_included_eV": 0.0}}, {"line": "Ni 2p3/2", "atom": "Ni7", "which_is": "surface Ni bonded to H and 4 Si, and to Si of the species", "atoms_like_it_with_itself": 1, "bond_lengths_ang": {"H": [1.6], "Si": [2.24, 2.32, 2.37, 2.39], "species Si": [2.22]}, "height_over_the_clean_face's_outermost_heavy_atom_ang": 0.2, "binding_energy_eV": {"r²SCAN": 853.71, "RPBE": 853.64, "PBEsol": 853.62}, "shifts": [{"from": "the substrate's own line", "eV": {"r²SCAN": -0.03, "RPBE": -0.04, "PBEsol": -0.04}, "initial-state_part_in_r²SCAN_eV": -0.13, "final-state_part_in_r²SCAN_eV": 0.1}], "in_r²SCAN": {"bader_charge_without_and_with_the_hole_e": [-0.53, -0.12], "correction_for_the_hole's_images_already_included_eV": 0.0}}], "agreement_of_the_functionals": {"shifts_whose_sign_they_agree_on": 6, "shifts_whose_sign_they_disagree_on": 0, "other_shifts_within_0.1_eV_of_zero_in_one_or_more": 2, "their_mean_span": "0.12 eV, or 23% of the shifts' mean size"}, "clean_face's_top_atoms'_binding_energies_in_r²SCAN_eV": ["Si bonded to 4 Ni and Si, 0.0 Å deep: 98.99", "Ni bonded to 4 Si, 0.0 Å deep: 852.90", "Si bonded to 5 Ni, 0.0 Å deep: 99.49", "Ni bonded to 5 Si, 0.1 Å deep: 852.82", "Ni bonded to 6 Si, 1.4 Å deep: 853.49", "Si bonded to 6 Ni and Si, 1.7 Å deep: 99.35", "Ni bonded to 6 Si, 2.0 Å deep: 853.55"], "structure": {"about": "In Å, with z along the outward normal. The atoms with lines are numbered, and the rest of the species and the slab's nearest atoms follow.", "cell_ang": [[10.179, 0.0, 0.0], [0.0, 11.095, 0.0], [0.0, 0.0, 22.0]], "atoms": ["Si1 0.00 0.00 0.00", "N2 0.58 -1.81 -0.01", "C3 0.73 1.49 2.23", "N4 -0.26 0.67 1.54", "Ni5 1.21 0.70 -1.80", "Si6 0.34 -1.74 -1.93", "Ni7 -1.29 -0.09 -1.80", "H -1.58 -0.47 -0.28", "H 1.53 0.55 -0.23", "C -0.34 -2.74 0.69", "C 1.94 -2.01 0.53", "H -1.37 -2.58 0.35", "H -0.05 -3.77 0.48", "H -0.29 -2.56 1.77", "H 2.21 -3.07 0.47", "H 2.67 -1.44 -0.04", "H 1.96 -1.69 1.58", "C -1.55 0.68 2.21", "H -1.92 1.70 2.32", "H -2.28 0.11 1.63", "H -1.47 0.23 3.21", "H 1.66 1.52 1.67", "H 0.94 1.10 3.23", "H 0.36 2.52 2.33", "Si -0.34 0.81 -3.62", "Ni -1.23 -2.68 -3.32", "Ni 1.31 -3.28 -3.36", "Si -2.79 -1.00 -3.40", "Si 3.12 2.09 -2.03", "Si -2.11 2.15 -2.01", "Si 2.20 -1.03 -3.36", "Ni 1.37 2.25 -3.82", "Ni 3.75 -0.16 -2.02", "Si 0.53 3.21 -1.93", "Ni -3.83 0.58 -2.07", "Si 2.93 6.78 -1.97", "Si -2.19 -4.31 -1.93", "Si 0.40 -2.13 -5.17", "Ni 1.21 5.40 -1.97", "Si 5.45 -1.59 -1.97", "Ni -1.28 -0.61 -5.21", "Ni 1.24 0.06 -5.19", "Si -0.31 6.18 -3.43"]}, "run_times": ["the ground state of a slab in VASP, in PBEsol and then RPBE and then r²SCAN (101 atoms): 1,645 s on 16 vCPUs (Intel Xeon).", "a core hole of a slab in VASP, in PBEsol and then RPBE and then r²SCAN, 7 runs (101 atoms): 1,496 to 2,713 s each on 16 vCPUs (AMD EPYC, Intel Xeon)."]}